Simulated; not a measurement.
{"material": "Cr₃Si on β-Ga₂O₃(100)", "family": "contacts to zinc oxide and gallium oxide", "design": {"semiconductor": "beta-Ga2O3", "face": "(100)", "contact": "Cr3Si"}, "name": "Cr₃Si on β-Ga₂O₃(100)", "semiconductor": "beta-Ga2O3", "semiconductor_face": "(100)", "contact": "Cr3Si", "contact_structure": "A15", "contact_space_group": "Pm-3n", "spin": "none, so any magnetic order is left out", "terminating_element": null, "segregated_element": null, "method": "Periodic cells of alternating semiconductor and contact, each with two interfaces and its own orientation of the contact, which takes the strain. The learned potential PET-MAD chose each cell's endings and arrangement. The DFT code then relaxed all but the semiconductor's middle in r²SCAN (with that build's own PAW datasets, at 540 eV). That build's own runs of the bulk crystals set its energies and levels against tables of the crystals' lattices, energies of formation and HSE06 band edges. Those tables and the comparison with measurements were made beforehand, with older builds of the DFT code. A barrier joins r²SCAN's Fermi level to the bulk's HSE06 band edges through the electrostatic potential in that middle. It and the interface energy are means of the cell's two interfaces. The interface energy is against the bulk semiconductor and the strained contact, whose strain energy is the learned potential's, at the chemical potentials given, which are in the middle of any range that is left free, and against the pure element for any added atoms. That with no reservoir has each cell at the potentials that favour it least, of those that the two crystals allow. A relaxation has settled once its forces are under 0.12 eV/Å and the next step promises under 0.03 eV, or once they are under 0.35 eV/Å and two steps have gained under 0.03 eV.", "check_against_measurements": {"summary": "This method failed its comparison with measurements on such contacts. Against published electron barriers of 28 contacts on ZnO and β-Ga₂O₃, it was 0.57 eV off (root mean square), and 0.28 eV too low on average. The difference between two contacts was 0.75 eV off, which is worse than the 0.25 eV of predicting none, as it makes barriers vary with the metal far more than measured ones do. Compounds and interface energies are unchecked. That comparison came before the search was made to favour stoichiometric faces, and a rerun of most of its cases was still worse than predicting none. The calculated gaps of ZnO and β-Ga₂O₃ are only 2.50 and 4.19 eV, against a measured 3.35 (as quoted in Allen's thesis, University of Canterbury, 2008) and 4.88 (as quoted by Mock et al., Physical Review B 96, 245205, 2017), so hole barriers are probably too low. So these values are this method's, and aren't known to be a real contact's.", "properties": {}}, "notes": ["every interface is clean and at 0 K; the search lets the outer 3 to 4 Å of each crystal mix, which for a reactive metal can take up most or all of the contact, as that may be only 11 Å thick", "the search is short and can miss the lowest arrangement, and the barriers have no image lowering or band bending", "the k-mesh is shifted to leave out the zone's centre, so states at a band's very edge aren't sampled; a negative barrier means that the Fermi level lies in the band, and its size is rough", "in choosing the cells, any more or less O than a stoichiometric face has was priced at whichever end of the semiconductor's range of chemical potentials favours it least"], "caution": "Some of these results are doubtful; see the notes after them.", "electron_barrier_eV": 0.3, "hole_barrier_eV": 3.89, "hse06_band_gap_eV": 4.19, "interface_energy_J_per_m2": null, "interface_energy_with_no_reservoir_J_per_m2": null, "values_are": "means over the cells", "cells_without_a_result": 0, "barrier_standard_error_eV": 0.55, "barrier_standard_error_is": "from the difference between a cell's two interfaces", "chemical_potentials_against_the_elements_eV": {"Ga": -2.61, "O": -1.74, "Cr": -0.23, "Si": -0.7}, "cells": [{"contact_face": "(111)", "contact_strains_percent": [5.9, -4.1], "area_angstrom2": 35.3, "formula": "Cr33Ga29O44Si11", "electron_barrier_eV": 0.29, "hole_barrier_eV": 3.9, "interface_energy_J_per_m2": null, "rough_electron_barriers_at_the_semiconductors_upper_and_lower_faces_from_the_field_in_its_middle_eV": [-0.54, 1.11], "k_mesh": [6, 6, 1], "largest_force_eV_per_angstrom": 0.061, "relaxation_settled": true, "thickest_mixed_layer_angstrom": 0.0, "contact_atoms": 44, "contact_atoms_over_3.6_angstrom_from_the_semiconductors": 28, "structure_from_the_learned_potential": {"lattice_angstrom": [[-6.077, 0.0, 0.0], [-3.038, -5.808, 0.0], [-0.804, -1.02, 36.553]], "species": ["Si", "Cr", "Cr", "Cr", "Si", "Cr", "Cr", "Cr", "Si", "Cr", "Cr", "Cr", "Ga", "O", "O", "O", "O", "Ga", "Ga", "Ga", "Ga", "O", "O", "O", "O", "O", "O", "O", "O", "Ga", "Ga", "Ga", "Ga", "O", "O", "O", "O", "Ga", "Ga", "Ga", "Ga", "O", "O", "O", "O", "O", "O", "O", "O", "Ga", "Ga", "Ga", "Ga", "O", "O", "O", "O", "Ga", "Ga", "Ga", "Ga", "O", "O", "O", "O", "O", "O", "O", "Ga", "Ga", "O", "Ga", "Ga", "O", "O", "O", "O", "Ga", "Ga", "Ga", "O", "Ga", "O", "O", "O", "Si", "Cr", "Cr", "Cr", "Si", "Cr", "Cr", "Cr", "Si", "Cr", "Cr", "Cr", "Si", "Cr", "Cr", "Cr", "Si", "Cr", "Cr", "Cr", "Si", "Cr", "Cr", "Cr", "Si", "Cr", "Cr", "Cr", "Si", "Cr", "Cr", "Cr"], "cartesian_positions_angstrom": [[-4.657, -5.458, -13.874], [-6.163, -3.504, -13.215], [-2.373, -2.032, -13.208], [-8.484, -4.97, -13.186], [-4.633, -1.528, -12.614], [-6.201, -5.442, -12.004], [-4.049, -3.93, -11.961], [-0.799, -1.076, -11.934], [-7.771, -3.48, -11.368], [-5.527, -2.65, -10.63], [-5.102, -0.1, -10.534], [-3.359, -1.746, -10.485], [-4.659, -5.416, -9.966], [-3.185, -0.148, -9.081], [-3.054, -5.6, -8.969], [-5.984, -2.963, -8.845], [-3.042, -2.79, -8.833], [-1.487, -2.877, -7.871], [-4.505, -2.841, -7.72], [-3.057, -0.083, -7.082], [-9.108, -5.834, -7.039], [-1.49, -1.256, -7.014], [-4.586, -1.249, -6.884], [-7.574, -4.45, -6.894], [-4.566, -4.474, -6.888], [-3.042, -5.641, -5.055], [-6.068, -5.658, -5.074], [-3.038, -3.038, -4.931], [-6.076, -3.038, -4.931], [-7.596, -4.247, -4.864], [-4.557, -4.247, -4.864], [-6.076, -1.428, -4.054], [-3.038, -1.428, -4.054], [-4.557, -1.385, -3.02], [-1.519, -1.385, -3.02], [-7.596, -4.382, -2.931], [-4.557, -4.382, -2.931], [-6.076, -4.339, -1.897], [-3.038, -4.339, -1.897], [-4.557, -1.52, -1.087], [-1.519, -1.52, -1.087], [-3.038, -2.729, -1.02], [-6.076, -2.729, -1.02], [-3.038, -0.118, -0.913], [-6.076, -0.118, -0.913], [-4.557, -1.303, 0.913], [-1.519, -1.303, 0.913], [-7.596, -4.5, 1.02], [-4.557, -4.5, 1.02], [-6.076, -5.709, 1.087], [-3.038, -5.709, 1.087], [-4.557, -2.89, 1.897], [-1.519, -2.89, 1.897], [-3.038, -2.847, 2.931], [-6.076, -2.847, 2.931], [-3.038, -0.036, 3.02], [-6.076, -0.036, 3.02], [-4.557, -5.802, 4.054], [-7.596, -5.802, 4.054], [-3.038, -2.982, 4.864], [-6.076, -2.982, 4.864], [-7.596, -4.192, 4.931], [-4.557, -4.192, 4.931], [-1.512, -1.572, 5.08], [-4.567, -1.569, 5.081], [-3.051, -2.765, 6.914], [-6.079, -2.756, 6.943], [-3.03, -0.11, 6.958], [-1.534, -1.354, 7.023], [-4.528, -1.343, 7.023], [-6.076, -0.164, 7.132], [-6.14, -4.351, 7.905], [-3.079, -4.319, 7.916], [-1.548, -1.513, 8.972], [-4.62, -4.321, 8.984], [-4.4, -1.337, 8.997], [-7.645, -4.32, 9.022], [-6.037, -1.256, 9.79], [-2.978, -1.688, 10.091], [-4.669, -4.366, 10.916], [-5.663, -2.6, 10.965], [-7.703, -4.554, 10.995], [-3.229, -5.735, 11.022], [-3.053, -3.23, 11.112], [-2.54, -0.926, 11.775], [-5.613, -2.596, 12.637], [-6.19, -5.19, 12.853], [-0.998, -0.472, 12.955], [-3.025, -2.232, 13.073], [-8.438, -4.639, 13.749], [-4.713, -4.137, 14.251], [-4.657, -1.236, 14.282], [-7.107, -2.57, 14.346], [-2.442, -0.653, 14.976], [-6.22, -0.214, 15.607], [-3.187, -3.12, 15.605], [-6.96, -4.568, 15.609], [-5.48, -2.628, 16.194], [-4.712, -5.027, 16.88], [-3.973, -0.698, 16.892], [-1.691, -2.14, 16.899], [-2.425, -4.554, 17.531], [-6.216, -1.166, 18.166], [-3.95, -2.617, 18.17], [-6.217, -4.06, 18.178], [-2.434, -0.671, 18.82], [-1.687, -3.092, 19.463], [-3.96, -4.545, 19.467], [-4.728, -0.191, 19.471], [-5.47, -2.605, 20.109], [-6.222, -5.02, 20.75], [-0.9, -0.663, 20.749], [-3.178, -2.123, 20.758], [-2.437, -4.535, 21.415], [-4.719, -1.131, 22.039], [-7.002, -2.589, 22.041], [-4.729, -4.056, 22.044]]}, "structure_relaxed_in_r2scan": {"lattice_angstrom": [[-6.077, 0.0, 0.0], [-3.038, -5.808, 0.0], [-0.753, -1.05, 36.588]], "species": ["Si", "Cr", "Cr", "Cr", "Si", "Cr", "Cr", "Cr", "Si", "Cr", "Cr", "Cr", "Ga", "O", "O", "O", "O", "Ga", "Ga", "Ga", "Ga", "O", "O", "O", "O", "O", "O", "O", "O", "Ga", "Ga", "Ga", "Ga", "O", "O", "O", "O", "Ga", "Ga", "Ga", "Ga", "O", "O", "O", "O", "O", "O", "O", "O", "Ga", "Ga", "Ga", "Ga", "O", "O", "O", "O", "Ga", "Ga", "Ga", "Ga", "O", "O", "O", "O", "O", "O", "O", "Ga", "Ga", "O", "Ga", "Ga", "O", "O", "O", "O", "Ga", "Ga", "Ga", "O", "Ga", "O", "O", "O", "Si", "Cr", "Cr", "Cr", "Si", "Cr", "Cr", "Cr", "Si", "Cr", "Cr", "Cr", "Si", "Cr", "Cr", "Cr", "Si", "Cr", "Cr", "Cr", "Si", "Cr", "Cr", "Cr", "Si", "Cr", "Cr", "Cr", "Si", "Cr", "Cr", "Cr"], "cartesian_positions_angstrom": [[-4.696, -5.424, -13.891], [-6.202, -3.487, -13.238], [-2.404, -2.007, -13.253], [-8.516, -4.922, -13.233], [-4.663, -1.503, -12.646], [-6.218, -5.453, -12.009], [-4.084, -3.914, -11.957], [-0.811, -1.008, -11.954], [-7.79, -3.446, -11.412], [-5.54, -2.631, -10.604], [-5.196, -0.163, -10.552], [-3.458, -1.795, -10.449], [-4.661, -5.369, -9.969], [-3.106, -0.149, -9.034], [-3.035, -5.591, -8.963], [-5.998, -2.969, -8.807], [-3.057, -2.79, -8.793], [-1.497, -2.868, -7.842], [-4.521, -2.839, -7.692], [-3.041, -0.085, -7.093], [-9.102, -5.837, -7.043], [-1.478, -1.262, -6.95], [-4.577, -1.242, -6.85], [-7.58, -4.451, -6.863], [-4.558, -4.478, -6.851], [-3.037, -5.632, -5.014], [-6.068, -5.647, -5.034], [-3.038, -3.038, -4.931], [-6.076, -3.038, -4.931], [-7.596, -4.247, -4.864], [-4.557, -4.247, -4.864], [-6.076, -1.428, -4.054], [-3.038, -1.428, -4.054], [-4.557, -1.385, -3.02], [-1.519, -1.385, -3.02], [-7.596, -4.382, -2.931], [-4.557, -4.382, -2.931], [-6.076, -4.339, -1.897], [-3.038, -4.339, -1.897], [-4.557, -1.52, -1.087], [-1.519, -1.52, -1.087], [-3.038, -2.729, -1.02], [-6.076, -2.729, -1.02], [-3.038, -0.118, -0.913], [-6.076, -0.118, -0.913], [-4.557, -1.303, 0.913], [-1.519, -1.303, 0.913], [-7.596, -4.5, 1.02], [-4.557, -4.5, 1.02], [-6.076, -5.709, 1.087], [-3.038, -5.709, 1.087], [-4.557, -2.89, 1.897], [-1.519, -2.89, 1.897], [-3.038, -2.847, 2.931], [-6.076, -2.847, 2.931], [-3.038, -0.036, 3.02], [-6.076, -0.036, 3.02], [-4.557, -5.802, 4.054], [-7.596, -5.802, 4.054], [-3.038, -2.982, 4.864], [-6.076, -2.982, 4.864], [-7.596, -4.192, 4.931], [-4.557, -4.192, 4.931], [-1.518, -1.576, 5.05], [-4.569, -1.574, 5.05], [-3.056, -2.759, 6.876], [-6.082, -2.753, 6.901], [-3.037, -0.101, 6.924], [-1.537, -1.34, 7.013], [-4.532, -1.332, 7.015], [-6.08, -0.147, 7.059], [-6.154, -4.345, 7.899], [-3.091, -4.319, 7.906], [-1.543, -1.488, 8.938], [-4.63, -4.316, 8.948], [-4.411, -1.345, 8.964], [-7.659, -4.316, 8.979], [-6.036, -1.254, 9.795], [-2.974, -1.665, 10.067], [-4.688, -4.365, 10.921], [-5.735, -2.61, 10.951], [-7.736, -4.541, 11.042], [-3.244, -5.728, 11.0], [-3.083, -3.194, 11.091], [-2.555, -0.9, 11.744], [-5.664, -2.62, 12.634], [-6.177, -5.148, 12.832], [-1.002, -0.47, 12.939], [-2.973, -2.218, 13.039], [-8.434, -4.68, 13.755], [-4.697, -4.149, 14.29], [-4.641, -1.303, 14.268], [-7.084, -2.592, 14.374], [-2.437, -0.674, 14.991], [-6.21, -0.243, 15.619], [-3.174, -3.146, 15.632], [-6.951, -4.584, 15.617], [-5.461, -2.646, 16.214], [-4.694, -5.052, 16.891], [-3.952, -0.716, 16.906], [-1.671, -2.15, 16.913], [-2.412, -4.581, 17.546], [-6.205, -1.187, 18.173], [-3.934, -2.639, 18.182], [-6.204, -4.07, 18.184], [-2.417, -0.681, 18.835], [-1.666, -3.107, 19.47], [-3.947, -4.544, 19.475], [-4.701, -0.193, 19.484], [-5.453, -2.607, 20.125], [-6.216, -5.024, 20.77], [-0.889, -0.67, 20.771], [-3.162, -2.125, 20.768], [-2.417, -4.536, 21.421], [-4.701, -1.122, 22.044], [-6.984, -2.589, 22.055], [-4.694, -4.05, 22.065]]}}, {"contact_face": "(111)", "contact_strains_percent": [5.9, -4.1], "area_angstrom2": 35.3, "formula": "Cr30Ga29O44Si10", "electron_barrier_eV": 0.31, "hole_barrier_eV": 3.88, "interface_energy_J_per_m2": null, "rough_electron_barriers_at_the_semiconductors_upper_and_lower_faces_from_the_field_in_its_middle_eV": [-0.42, 1.03], "k_mesh": [6, 6, 1], "largest_force_eV_per_angstrom": 0.183, "relaxation_settled": true, "thickest_mixed_layer_angstrom": 0.0, "contact_atoms": 40, "contact_atoms_over_3.6_angstrom_from_the_semiconductors": 27, "structure_from_the_learned_potential": {"lattice_angstrom": [[-6.077, 0.0, 0.0], [-3.038, -5.808, 0.0], [-0.84, -0.601, 35.403]], "species": ["Si", "Cr", "Cr", "Cr", "Si", "Cr", "Cr", "Cr", "Si", "Cr", "Cr", "Cr", "Ga", "O", "O", "O", "O", "Ga", "Ga", "Ga", "Ga", "O", "O", "O", "O", "O", "O", "O", "O", "Ga", "Ga", "Ga", "Ga", "O", "O", "O", "O", "Ga", "Ga", "Ga", "Ga", "O", "O", "O", "O", "O", "O", "O", "O", "Ga", "Ga", "Ga", "Ga", "O", "O", "O", "O", "Ga", "Ga", "Ga", "Ga", "O", "O", "O", "O", "O", "O", "O", "O", "Ga", "Ga", "Ga", "Ga", "O", "O", "O", "O", "Ga", "Ga", "Ga", "O", "O", "O", "Ga", "O", "Si", "Cr", "Cr", "Cr", "Si", "Cr", "Cr", "Cr", "Si", "Cr", "Cr", "Cr", "Si", "Cr", "Cr", "Cr", "Si", "Cr", "Cr", "Cr", "Si", "Cr", "Cr", "Cr", "Si", "Cr", "Cr", "Cr"], "cartesian_positions_angstrom": [[-1.444, -0.249, -13.897], [-6.012, -2.201, -13.237], [-3.728, -3.673, -13.227], [-3.691, -0.732, -13.201], [-7.546, -4.174, -12.633], [-5.986, -0.269, -12.026], [-2.043, -1.779, -11.974], [-5.295, -4.618, -11.957], [-4.397, -2.21, -11.386], [-6.602, -3.071, -10.663], [-7.109, -5.578, -10.534], [-2.765, -3.99, -10.511], [-1.446, -0.306, -9.974], [-2.91, -5.555, -9.094], [-6.074, -5.826, -8.988], [-6.152, -2.855, -8.866], [-3.046, -2.957, -8.849], [-4.588, -2.858, -7.871], [-1.568, -2.88, -7.763], [-9.091, -5.806, -7.103], [-3.05, -0.055, -7.049], [-1.495, -1.219, -7.043], [-4.58, -1.26, -6.994], [-4.58, -4.445, -6.902], [-7.577, -4.464, -6.855], [-3.044, -5.652, -5.078], [-6.072, -5.663, -5.07], [-3.038, -3.038, -4.931], [-6.076, -3.038, -4.931], [-7.596, -4.247, -4.864], [-4.557, -4.247, -4.864], [-6.076, -1.428, -4.054], [-3.038, -1.428, -4.054], [-4.557, -1.385, -3.02], [-1.519, -1.385, -3.02], [-7.596, -4.382, -2.931], [-4.557, -4.382, -2.931], [-6.076, -4.339, -1.897], [-3.038, -4.339, -1.897], [-4.557, -1.52, -1.087], [-1.519, -1.52, -1.087], [-3.038, -2.729, -1.02], [-6.076, -2.729, -1.02], [-3.038, -0.118, -0.913], [-6.076, -0.118, -0.913], [-4.557, -1.303, 0.913], [-1.519, -1.303, 0.913], [-7.596, -4.5, 1.02], [-4.557, -4.5, 1.02], [-6.076, -5.709, 1.087], [-3.038, -5.709, 1.087], [-4.557, -2.89, 1.897], [-1.519, -2.89, 1.897], [-3.038, -2.847, 2.931], [-6.076, -2.847, 2.931], [-3.038, -0.036, 3.02], [-6.076, -0.036, 3.02], [-4.557, -5.802, 4.054], [-7.596, -5.802, 4.054], [-3.038, -2.982, 4.864], [-6.076, -2.982, 4.864], [-7.596, -4.192, 4.931], [-4.557, -4.192, 4.931], [-1.511, -1.567, 5.085], [-4.565, -1.57, 5.085], [-3.032, -2.762, 6.903], [-6.086, -2.762, 6.945], [-3.04, -0.13, 7.013], [-6.072, -0.157, 7.098], [-4.544, -1.357, 7.029], [-1.531, -1.352, 7.034], [-3.018, -4.318, 7.893], [-6.104, -4.348, 7.908], [-4.555, -4.317, 8.939], [-4.491, -1.45, 8.988], [-1.57, -1.517, 9.011], [-7.608, -4.311, 9.037], [-6.065, -1.418, 9.86], [-3.039, -1.446, 10.113], [-4.558, -4.438, 10.829], [-6.072, -5.615, 10.997], [-3.142, -5.763, 10.996], [-5.838, -2.888, 11.004], [-7.697, -4.441, 10.992], [-3.082, -3.05, 11.067], [-5.496, -2.663, 12.696], [-6.019, -0.16, 13.119], [-2.884, -3.186, 13.17], [-6.79, -4.827, 13.292], [-2.228, -0.829, 13.844], [-4.471, -4.182, 14.267], [-4.604, -1.236, 14.358], [-6.932, -2.843, 14.453], [-8.367, -4.705, 15.134], [-0.745, -0.815, 15.733], [-6.056, -5.208, 15.735], [-3.019, -2.284, 15.731], [-5.316, -2.777, 16.298], [-4.55, -0.366, 16.998], [-3.827, -4.707, 17.01], [-7.605, -3.242, 17.017], [-2.272, -0.846, 17.661], [-6.054, -4.226, 18.295], [-3.801, -2.775, 18.291], [-6.057, -1.342, 18.297], [-8.356, -4.719, 18.932], [-1.522, -2.308, 19.58], [-3.811, -0.852, 19.584], [-4.569, -5.202, 19.587], [-5.306, -2.786, 20.248], [-6.063, -0.387, 20.872], [-6.822, -4.737, 20.869], [-3.016, -3.273, 20.873]]}, "structure_relaxed_in_r2scan": {"lattice_angstrom": [[-6.077, 0.0, 0.0], [-3.038, -5.808, 0.0], [-0.918, -0.586, 35.414]], "species": ["Si", "Cr", "Cr", "Cr", "Si", "Cr", "Cr", "Cr", "Si", "Cr", "Cr", "Cr", "Ga", "O", "O", "O", "O", "Ga", "Ga", "Ga", "Ga", "O", "O", "O", "O", "O", "O", "O", "O", "Ga", "Ga", "Ga", "Ga", "O", "O", "O", "O", "Ga", "Ga", "Ga", "Ga", "O", "O", "O", "O", "O", "O", "O", "O", "Ga", "Ga", "Ga", "Ga", "O", "O", "O", "O", "Ga", "Ga", "Ga", "Ga", "O", "O", "O", "O", "O", "O", "O", "O", "Ga", "Ga", "Ga", "Ga", "O", "O", "O", "O", "Ga", "Ga", "Ga", "O", "O", "O", "Ga", "O", "Si", "Cr", "Cr", "Cr", "Si", "Cr", "Cr", "Cr", "Si", "Cr", "Cr", "Cr", "Si", "Cr", "Cr", "Cr", "Si", "Cr", "Cr", "Cr", "Si", "Cr", "Cr", "Cr", "Si", "Cr", "Cr", "Cr"], "cartesian_positions_angstrom": [[-1.373, -0.311, -13.916], [-5.926, -2.236, -13.269], [-3.654, -3.714, -13.292], [-3.624, -0.785, -13.225], [-7.476, -4.195, -12.662], [-5.914, -0.273, -12.051], [-1.96, -1.842, -11.966], [-5.233, -4.705, -11.991], [-4.326, -2.281, -11.43], [-6.496, -3.096, -10.646], [-6.975, -5.404, -10.54], [-2.725, -4.027, -10.488], [-1.44, -0.424, -9.988], [-3.04, -5.557, -9.036], [-6.086, -5.841, -8.986], [-6.117, -2.834, -8.831], [-3.024, -2.97, -8.827], [-4.558, -2.854, -7.838], [-1.546, -2.868, -7.749], [-9.108, -5.809, -7.115], [-3.052, -0.045, -7.053], [-1.512, -1.224, -6.975], [-4.577, -1.25, -6.962], [-4.588, -4.441, -6.856], [-7.581, -4.465, -6.838], [-3.043, -5.642, -5.04], [-6.078, -5.651, -5.029], [-3.038, -3.038, -4.931], [-6.076, -3.038, -4.931], [-7.596, -4.247, -4.864], [-4.557, -4.247, -4.864], [-6.076, -1.428, -4.054], [-3.038, -1.428, -4.054], [-4.557, -1.385, -3.02], [-1.519, -1.385, -3.02], [-7.596, -4.382, -2.931], [-4.557, -4.382, -2.931], [-6.076, -4.339, -1.897], [-3.038, -4.339, -1.897], [-4.557, -1.52, -1.087], [-1.519, -1.52, -1.087], [-3.038, -2.729, -1.02], [-6.076, -2.729, -1.02], [-3.038, -0.118, -0.913], [-6.076, -0.118, -0.913], [-4.557, -1.303, 0.913], [-1.519, -1.303, 0.913], [-7.596, -4.5, 1.02], [-4.557, -4.5, 1.02], [-6.076, -5.709, 1.087], [-3.038, -5.709, 1.087], [-4.557, -2.89, 1.897], [-1.519, -2.89, 1.897], [-3.038, -2.847, 2.931], [-6.076, -2.847, 2.931], [-3.038, -0.036, 3.02], [-6.076, -0.036, 3.02], [-4.557, -5.802, 4.054], [-7.596, -5.802, 4.054], [-3.038, -2.982, 4.864], [-6.076, -2.982, 4.864], [-7.596, -4.192, 4.931], [-4.557, -4.192, 4.931], [-1.514, -1.574, 5.052], [-4.563, -1.574, 5.051], [-3.038, -2.758, 6.871], [-6.079, -2.761, 6.9], [-3.036, -0.11, 6.968], [-6.078, -0.129, 7.032], [-4.546, -1.333, 7.015], [-1.53, -1.338, 7.021], [-3.041, -4.312, 7.905], [-6.081, -4.341, 7.917], [-4.555, -4.318, 8.966], [-4.508, -1.442, 8.938], [-1.566, -1.495, 8.953], [-7.605, -4.303, 8.987], [-6.072, -1.4, 9.841], [-3.044, -1.429, 10.057], [-4.558, -4.436, 10.946], [-6.081, -5.632, 10.965], [-3.133, -5.757, 10.965], [-5.899, -2.865, 10.97], [-7.671, -4.371, 10.947], [-3.046, -3.007, 11.029], [-5.581, -2.688, 12.676], [-5.96, -0.073, 13.024], [-2.862, -3.138, 13.13], [-6.883, -5.016, 13.202], [-2.211, -0.846, 13.861], [-4.439, -4.19, 14.16], [-4.586, -1.314, 14.342], [-6.93, -2.857, 14.468], [-8.371, -4.718, 15.115], [-0.712, -0.854, 15.715], [-6.046, -5.221, 15.713], [-3.04, -2.31, 15.716], [-5.308, -2.814, 16.279], [-4.53, -0.369, 16.982], [-3.813, -4.713, 17.001], [-7.592, -3.266, 17.01], [-2.258, -0.866, 17.637], [-6.055, -4.25, 18.278], [-3.783, -2.802, 18.261], [-6.057, -1.373, 18.275], [-8.35, -4.751, 18.918], [-1.504, -2.323, 19.566], [-3.796, -0.87, 19.566], [-4.56, -5.228, 19.575], [-5.299, -2.814, 20.223], [-6.066, -0.425, 20.858], [-6.82, -4.778, 20.85], [-3.024, -3.308, 20.859]]}}], "notes_on_the_results": {"why_null": "Values of interface_energy_J_per_m2 and interface_energy_with_no_reservoir_J_per_m2 that aren't known to be sound are left out.", "notes": ["at electron barriers under 0.31 eV the Fermi level is inside r²SCAN's own conduction band, whose electrons may hold the barrier up", "the search could add or remove atoms at the chemical potentials given, as if from a reservoir", "the valence edge is the highest level on the k-mesh, without spin–orbit coupling, so the gap and the hole barrier may be a little over this method's converged values"]}, "run_times": ["structure search with the learned potential PET-MAD, 2 runs (113 to 117 atoms): 695 to 961 s each on 16 vCPUs (AMD EPYC).", "r²SCAN relaxation of a contact's cell, 2 runs (113 to 117 atoms): 219 to 473 s each on 16 vCPUs (AMD EPYC, Intel Xeon).", "r²SCAN single point of a contact's cell, 2 runs (113 to 117 atoms): 367 to 408 s each on 16 vCPUs (Intel Xeon).", "r²SCAN single point of the bulk semiconductor in the DFT code (10 atoms): 6 s on 16 vCPUs (AMD EPYC).", "r²SCAN single points of the bulk references in the DFT code, 5 runs (1 to 10 atoms): 4 to 12 s each on 8 vCPUs (AMD EPYC, Intel Xeon).", "r²SCAN single points of the bulk references in the DFT code (2 atoms): 5 s on 16 vCPUs (AMD EPYC)."]}